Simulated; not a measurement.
{"formula": "BiPO4", "space_group": "P2_1/m", "property": "point defect", "of": {"defect": "F on O's site", "site": ["O", "2e", 0.3675, 0.25, 0.605]}, "method": {"name": "r²SCAN supercell at one k-point, searched from several starting structures in PBEsol, corrected for its size, and set against HSE06's band edges", "program": "VASP 6.6.1, with our DFT code for the band edges and the permittivity, and pydefect 0.10.1 for the correction"}, "notes": ["Only the nearest neighbours are listed, so longer bonds may be left out. In such a compound of Bi, HSE06's gap may be too wide as well as too narrow, and the levels' depths err with it. The edges' error also passes into the formation energies of charged states, and of those with a shallow or localised carrier.", "The remaining notes are on the crystal's structure and ground state.", "With spin–orbit coupling a gap in r²SCAN is usually too narrow, so it needn't be nearer the real one than the gap without."], "caution": "The crystal's structure or ground state is in some doubt; see the notes after the results.", "structure": {"cell": {"a": 4.729, "b": 7.105, "c": 4.883, "beta": 96.7}, "sites": [["Bi", "2e", 0.1627, 0.25, 0.1398], ["P", "2e", 0.6933, 0.25, 0.6259], ["O", "2e", 0.3675, 0.25, 0.605], ["O", "2e", 0.7639, 0.25, 0.324], ["O", "4f", 0.1741, 0.5801, 0.2094]], "relaxed_in": "r²SCAN", "starting_structure": "a calculated one from the Materials Project"}, "values": {"host_band_gap_eV": 5.29, "stable_charges": [1, -1], "transition_levels": [{"charges": "+1/-1", "above_valence_band_eV": 3.89, "below_conduction_band_eV": 1.4}], "formation_energy_with_fermi_level_at_valence_band_top_eV": {"+1": -2.44, "0": 2.03, "-1": 5.34}, "formation_energy_with_fermi_level_in_mid_gap_eV": 0.2, "growth_for_these_energies": {"favours_the_defect": "most", "chemical_potentials_from_elements_at_0_K_eV": {"F": -3.48, "O": -3.09}, "in_equilibrium_with": ["elemental Bi", "solid Bi₂P₄O₁₃ from the Materials Project", "solid BiF₃ from the Materials Project"]}}, "ground_state": {"method": "r²SCAN", "program": "our DFT code", "energy_above_hull_meV_per_atom": 0, "magnetic_order": "none"}, "notes_on_the_results": {"notes": ["Charges from +1 to −1 were calculated, in a supercell of 48 atoms whose images lie 9.5 Å apart. There, at one mean-value k-point, away from Γ, VASP relaxed 13 defect structures with PBEsol, and then, with r²SCAN, the best at each charge that the defect held. A relaxation stops, often at its first step in the second functional, once it is predicted to gain under 4 meV more in the first or 8 meV in the second, and that gain is counted. One that runs out of steps may have up to 50 meV left. The size correction (after Kumagai and Oba) uses a static permittivity of 9 to 33 by axis. Of three sites it is on the one that is lowest at a charge of +1, by 0.09 and 0.18 eV in PBEsol. Its other charges were started only there, and on another site its levels may differ.", "Aligned by the mean electrostatic potential, HSE06's valence-band top lies 0.56 eV below r²SCAN's, and its conduction-band bottom 0.22 eV above r²SCAN's, whose gap is 4.51 eV with the supercell's settings. These values leave out spin–orbit coupling, which narrows the ground state's gap by 0.65 eV. Unless it is said below, a deep level stays put while those edges move, so its depth changes by that edge's shift.", "The level (+1/−1) takes more than one electron at once (negative U), and there the charge 0 lies 0.58 eV higher.", "At a charge of +1, it has 1 P at 1.60 Å, where O had 1 P at 1.53 Å. At a charge of −1, it has 1 Bi at 2.05 Å, where O had 1 P at 1.53 Å (of which 1 P is now 2.67 Å away), and lies 1.1 Å off the site, and one O atom has moved 1.1 Å towards the defect's site.", "F₂ and O₂ are taken as no richer than at 1000 K and 1 bar, and all else is at 0 K. With the Fermi level less than 2.44 eV above the valence-band top its energy is below zero, so it would form until it had pushed the Fermi level back.", "The remaining notes are on the crystal's structure and ground state.", "The crystal's relaxation moved far from the starting structure.", "Without spin–orbit coupling, a wide gap in r²SCAN of an oxide of Bi is typically within about 10% of the measured edge of absorption."], "on_the_method": {"known_error": "Twenty donors' levels were 0.15 eV from measured ones on average, but the seven deeper than 0.1 eV were 0.4 off and the worst 1.4; formation energies were 0.5 eV off for Schottky and Frenkel pairs, nearly all in halides, and a like calculation of neutral oxygen vacancies was 0.8 eV off."}}, "run_times": {"this_property": ["Our DFT code, r²SCAN single point (12 atoms, 60 k-points): 10 s on 4 vCPUs (Intel Xeon).", "Our DFT code, HSE06 single point with band energies (12 atoms, 45 k-points, bands at 8 k-points): 61 s on 16 vCPUs (AMD EPYC).", "Our DFT code, r²SCAN single point with band energies (12 atoms, 108 k-points, bands at 4 k-points): 9 s on 4 vCPUs (AMD EPYC).", "Our DFT code, r²SCAN DFPT Γ-point phonons, permittivity and Born charges with their ground state (12 atoms, 60 k-points, further k-points of its own for the field's response): 26 s on 16 vCPUs (AMD EPYC).", "pydefect, finite-size charge corrections, 12 runs: 2 to 3 s each on 4 vCPUs (AMD EPYC), summing to 26 s.", "Its runs, timed or not, include those on the perfect crystal, and any on an element, but not those behind its hull of competing phases."]}}